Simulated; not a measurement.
{"formula": "Fe6Si", "space_group": "R-3m", "property": "orbital make-up of the electronic states", "method": {"name": "r²SCAN, with Löwdin's projections of the states", "program": "our DFT code", "known_error": "In our tests on 61 crystals, our DFT code and VASP agreed within 0.05 eV on a centre and 1 point on a share nine times in ten, but another choice of orbitals often changes a share by 10 to 60% of itself, and typically moves a centre by 0.1 eV, or by 0.3 for an early metal's d and 0.7 for a metal's p."}, "notes": ["Our DFT code projects the states on free atoms' orbitals, made orthogonal by Löwdin's method, and our own script averages over energy, so counts and shares are approximate.", "A shell's centre is the mean energy of the middle 80% of its filled states, over all its element's atoms, and its marks are the means around their 10% and 90% points. Its count includes its share of the bonds, so a formally empty shell has one too.", "Energies are from the Fermi level, and states are counted down to −12 eV, or −17 for Si 3p. A shell may have gaps between its marks, so its centre is a mean and needn't be a level. Weight in a distant band can pull a mark far out, and the centre too.", "Densities of states are of both spins, and are converged to about 5%, except beside narrow peaks and in dips. Those at the Fermi level are averaged over about 0.1 eV, so beside a steep edge they take in its tail.", "The rest of the states lies in shells that aren't named, such as most elements' outer s, or in no orbital, as between the atoms. Most metals' empty p shells aren't projected on, so their neighbours' counts and shares take in part of that weight.", "The remaining notes are on the crystal's structure and ground state.", "r²SCAN puts the magnetic metals Cr, Fe and Co too low in energy beside many of their compounds, so one that has been made can seem unstable, most of all where that element is among its competing phases.", "r²SCAN can give a metal moments that are too large, or that the real one lacks, and can choose the wrong order."], "structure": {"cell": {"a": 4.026, "c": 17.177}, "sites": [["Fe", "6c", 0, 0, 0.1437], ["Fe", "6c", 0, 0, 0.285], ["Fe", "6c", 0, 0, 0.4267], ["Si", "3a", 0, 0, 0]], "relaxed_in": "r²SCAN", "starting_structure": "a guess, made by putting other elements into another crystal's structure, and relaxing or resizing it with learned potentials"}, "values": {"filled_shells": {"Fe 3d": {"electrons_per_atom": 6.8, "centre_eV": -2.52, "lower_mark_eV": -4.7, "upper_mark_eV": -0.9}, "Si 3p": {"electrons_per_atom": 3.3, "centre_eV": -4.64, "lower_mark_eV": -6.8, "upper_mark_eV": -1.5}}, "states_at_the_fermi_level_per_eV_per_atom": 0.64, "mean_states_per_eV_per_atom_in_ranges_from_the_fermi_level": {"−1.5 to 0 eV": 1.09, "−0.3 to 0 eV": 0.53, "0 to 0.3 eV": 0.61, "0 to 1.5 eV": 0.52}, "shares_at_the_fermi_level_percent": {"Fe 3d": 84, "Si 3p": 5, "the rest": 11}, "states_at_the_fermi_level_per_eV_per_atom_of_its_element": {"Fe 3d": 0.63, "Si 3p": 0.23}}, "ground_state": {"method": "r²SCAN", "program": "our DFT code", "energy_above_hull_meV_per_atom": 3, "magnetic_order": "ferromagnetic"}, "notes_on_the_results": {"notes": ["Within 1.5 eV of the Fermi level the density of states, per eV and atom and averaged over about 0.1 eV, is highest (1.92) at the lower end of that range. Within 1.5 eV of the Fermi level it is lowest (0.40) at +0.75 eV."]}, "run_times": {"this_property": ["Our DFT code, r²SCAN single point with density of states (7 atoms, 10×10×10 k-mesh, 19×19×19 k-mesh for the density of states, spin-polarised): 41 s on 16 vCPUs (AMD EPYC)."]}}